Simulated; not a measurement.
{"formula": "SrAcAl3O7", "space_group": "Cmm2", "property": "vacancy", "of": {"defect": "Al vacancy", "site": ["Al", "4e", 0, 0.1395, 0.525], "charge": 0}, "method": {"name": "r²SCAN supercell, relaxed in a fixed cell", "program": "dft", "known_error": "In 25 pure metals the vacancy's energy was 0.3 eV from the measured one on average and up to 1.1 eV off, and five vacancies other than O's in compounds with a gap were 0.2 to 1.1 eV too low; no alloy or metallic compound was checked, and of magnetic compounds only two oxides, whose O vacancies were 0.3 and 0.9 eV too high."}, "notes": ["It is in a supercell of 96 atoms that repeats every 11.1 Å.", "In the compound the chemical potential of Al is at most its element's, and wherever it is lower, the vacancy costs less by as much.", "Only the neutral defect was calculated, though in a crystal with a gap a charged one may cost less.", "An element's sites are numbered in the order in which the structure lists them.", "The values leave out spin–orbit coupling.", "The remaining notes are on the crystal's structure and ground state.", "The gap in r²SCAN is typically 20 to 30% too narrow, by our tests."], "caution": "Some of these results are doubtful; see the notes after them.", "values": {"formation_energy_with_its_atom_put_in_its_element_eV": 11.8, "the_same_with_no_atom_moved_eV": 13.39, "element_as": "fcc Al (space group Fm-3m)", "change_of_net_moment_muB": 1.0}, "structure": {"cell": {"a": 11.136, "b": 11.365, "c": 5.302}, "sites": [["Sr", "4d", 0.16, 0, 0], ["Al", "4c", 0.25, 0.25, 0.4847], ["Al", "4d", 0.355, 0, 0.4529], ["Al", "4e", 0, 0.1395, 0.525], ["Ac", "4e", 0, 0.3347, 0.9828], ["O", "2a", 0, 0, 0.6581], ["O", "2b", 0, 0.5, 0.3207], ["O", "4d", 0.3615, 0, 0.7803], ["O", "4e", 0, 0.1424, 0.1988], ["O", "8f", 0.1243, 0.2109, 0.6704], ["O", "8f", 0.2077, 0.3743, 0.3038]], "relaxed_in": "r²SCAN", "starting_structure": "a guess, made by putting other elements into another crystal's structure, and relaxing or resizing it with learned potentials"}, "ground_state": {"method": "r²SCAN", "program": "dft", "energy_above_hull_meV_per_atom": 0, "magnetic_order": "none"}, "notes_on_the_results": {"notes": ["Of the sites that DFT relaxed, the cheapest is Al3.", "Relaxing moves the nearest atoms: 4 O by between 0.55 Å inwards and 0.40 Å outwards. The distances that shorten by 0.4 Å or more, to under 3.6 Å, are 2 O–Sr from 2.99 to 2.50 Å, 1 O–O from 2.92 to 1.33 Å, 2 O–Sr from 3.92 to 3.52 Å, 1 Al–O from 3.64 to 2.73 Å, 1 O–O from 3.24 to 2.81 Å and 4 O–O from 3.99 to 3.54 Å.", "The crystal's gap in r²SCAN is 4.81 eV, and the vacancy leaves 6.0 electrons in it, about 0.5 eV above the valence band (from 0.3 to 0.8 eV in this cell), and 1.0 empty states in it, about 1.4 eV above the valence band. Further filled levels lie up to about 0.3 eV above the valence band.", "Many real oxides, nitrides and halides trap a hole on one or two anions beside a cation's vacancy, and a functional without exact exchange tends to spread it. So such a vacancy's empty levels may lie much deeper in the gap, and nothing here shows that it is a shallow acceptor.", "A learned potential (PET-OMat) gave DFT its first guesses. It also pushed the atoms around this vacancy to look for other minima, and the lowest that it reached in that way led DFT to the same energy as another starting structure. From the undistorted crystal, DFT reached the same energy. 14 further starting structures for DFT, on two of the sites, had a new bond between two of the vacancy's anions, or one anion moved into the empty site. Those gave no clearly lower form. Also relaxed: Al2 from a pushed guess, 0.13 eV higher (its largest move is O's 0.89 Å, its shortest new contact is O–O at 1.33 Å and its highest filled level lies about 0.7 eV above the valence band); Al3 from a starting structure with bonded anions, 0.32 eV higher (its largest move is O's 1.20 Å, its shortest new contact is O–O at 1.39 Å and its highest filled level lies about 0.7 eV above the valence band); Al2 from its first guess, 0.64 eV higher (its largest move is O's 0.41 Å); Al2 from a starting structure with bonded anions, 1.20 eV higher; Al3 from a starting structure with bonded anions, 1.23 eV higher; Al2 from a starting structure with bonded anions, 2.98 eV higher; Al3 from a starting structure with bonded anions, 3.10 eV higher. A further site was relaxed only with that potential, which can't rule out Al1."]}, "run_times": {"this_property": ["The learned potential PET-OMat, relaxations of a supercell with a vacancy (95 atoms, 3 defect positions): 2.0 min on 16 vCPUs (AMD EPYC).", "r²SCAN relaxation in a fixed cell, 41 runs (9 k-points): from 5.3 min (96 atoms, 4 steps) to 82 min (95 atoms, 27 steps) on 16 vCPUs, summing to 21 h.", "r²SCAN single point, 40 runs (95 atoms, spin-polarised): from 1.9 min to 9.9 min (both of those: 9 k-points) on 16 vCPUs, summing to 3.5 h.", "r²SCAN single point, 2 runs (24 atoms): 51 s (36 k-points) and 67 s (64 k-points) on 4 vCPUs (Intel Xeon).", "Together these used 386 vCPU-hours.", "Its runs, timed or not, include those on the perfect crystal, but not any shared ones behind its element's energy."]}}